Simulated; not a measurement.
{"formula": "CeRhSb", "space_group": "F-43m", "property": "band gap", "method": {"name": "HSE06, without phonons or spin–orbit coupling, but for the values that name the coupling", "program": "dft", "known_error": "In our three tests on gaps that end in an empty f level, HSE06 without spin–orbit coupling lay 0 to 1.1 eV above the measured optical gap."}, "notes": ["In our tests on eight semiconductors of Ru or Ir, HSE06's gaps were 0.3 eV wider than measured on average, and r²SCAN's were the nearer in six.", "HSE06's band edges were sought on its k-mesh, at points where the ground state's bands lie at or near their edges, and where its own levels pointed to a narrower gap. So a place that symmetry doesn't fix is usually taken from those bands, and is only rough.", "The change that spin–orbit coupling makes to the gap is from HSE06 made self-consistent with it.", "Coordinates of k are in the reciprocal axes of the conventional cell.", "The remaining notes are on the crystal's structure and ground state.", "r²SCAN leaves the 4f electron of trivalent Ce at the Fermi level, which can make an insulator a metal. A partly filled 4f shell has several states in r²SCAN, and a calculation can end in one that is up to 0.1 eV per atom above the lowest."], "values": {"band_gap_eV": 0.87, "gap_type": "indirect", "valence_top_at": "Γ", "conduction_bottom_at": "near k = (0.22, 0.22, 0.22)", "least_direct_gap_eV": 0.96, "least_direct_gap_at": "near k = (0.09, 0.09, 0)", "band_gap_with_spin_orbit_eV": 0.78, "least_direct_gap_with_spin_orbit_eV": 0.87}, "structure": {"cell": {"a": 6.593}, "sites": [["Ce", "4a", 0, 0, 0], ["Rh", "4c", 0.25, 0.25, 0.25], ["Sb", "4b", 0.5, 0.5, 0.5]], "relaxed_in": "r²SCAN", "starting_structure": "a calculated one from the Alexandria database"}, "ground_state": {"method": "r²SCAN", "program": "dft", "energy_above_hull_meV_per_atom": 29, "band_gap_eV": 0.31, "band_gap_with_spin_orbit_eV": 0.25, "magnetic_order": "none"}, "notes_on_the_results": {"notes": ["The coupling changes the ground state's gap by at most a third, and on average narrows its direct gaps by under a third of the least one, so the bands are taken not to be inverted by it.", "The remaining notes are on the crystal's structure and ground state.", "The crystal lies 29 meV per atom above another structure of this formula, a measured one (COD 4001286) in space group Pnma."]}, "run_times": {"this_property": ["HSE06 single point with band energies (3 atoms, 6×6×6 k-mesh, bands at 4 k-points): 35 s on 16 vCPUs (Intel Xeon).", "HSE06+SOC single point with band energies, 2 runs (3 atoms, 6×6×6 k-mesh): 1.9 min (bands at 2 k-points) and 3.9 min (bands at 3 k-points) on 16 vCPUs (Intel Xeon).", "Together these used 1.7 vCPU-hours."]}}